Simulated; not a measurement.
{"formula": "Sc5Ni4Ru", "space_group": "P4/mmm", "property": "relaxed structure and formation energy", "method": {"name": "r²SCAN", "program": "dft", "known_error": "On alloys and other crystals with few anions or none in our tests, it missed measured formation enthalpies by 0.05 eV per atom and volumes by 1.5% on average. Its competing phases and elements may have used any of our builds. Put on one zero, their energies agreed within 0.13 meV per atom in nine of ten, but about one magnetic run in fifty ended in another state."}, "notes": ["A learned potential took the relaxation's first steps, and DFT finished it. No distortion of lower symmetry was looked for, except any that an order of spins or orbitals brings, so the crystal may be unstable against one.", "The hull is built from a list of measured and predicted phases of these elements, in the same method. Most of those were relaxed by a learned potential and then loosely by DFT, which in a few left the potential's cell as it was.", "In our tests the cohesive energies of 22 transition metals missed by 0.4 eV per atom on average, and a compound carries its elements' errors in proportion.", "The states at the Fermi level are averaged over about 0.1 eV.", "A label such as Sc1 counts that element's sites, in the structure's order.", "The formation energy is relative to hcp Sc (ferromagnetic in r²SCAN, unlike the real metal; the moments lower that metal by about 40 meV per Sc atom), ferromagnetic fcc Ni and hcp Ru.", "Our list of phases has no other structure of this formula, so none was compared."], "structure": {"cell": {"a": 3.165, "c": 15.719}, "sites": [["Sc", "1a", 0, 0, 0], ["Sc", "2g", 0, 0, 0.1993], ["Sc", "2g", 0, 0, 0.4004], ["Ni", "2h", 0.5, 0.5, 0.1004], ["Ni", "2h", 0.5, 0.5, 0.2975], ["Ru", "1d", 0.5, 0.5, 0.5]], "relaxed_in": "r²SCAN", "before_relaxation": {"source": "a calculated one from the Alexandria database", "space_group": "P4/mmm", "cell": {"a": 3.182, "c": 15.878}, "sites": [["Sc", "1a", 0, 0, 0], ["Sc", "2g", 0, 0, 0.1994], ["Sc", "2g", 0, 0, 0.4007], ["Ni", "2h", 0.5, 0.5, 0.1], ["Ni", "2h", 0.5, 0.5, 0.2976], ["Ru", "1d", 0.5, 0.5, 0.5]]}}, "values": {"formation_energy_eV_per_atom": -0.508, "energy_above_hull_meV_per_atom": 5, "cohesive_energy_eV_per_atom": 5.01, "band_gap_eV": 0.0, "states_at_fermi_level_per_eV_per_atom": 0.59, "unenhanced_sommerfeld_coefficient_mJ_per_K2_per_mol_of_atoms": 1.39, "density_g_per_cm3": 5.91, "volume_Å3_per_atom": 15.75, "magnetic_order": "none", "dimensions_of_bonding": 3, "is_polar": false, "nearest_neighbours_Å": {"Sc–Ni": 2.72, "Sc–Ru": 2.73}, "neighbours": {"Sc1": "8 Ni at 2.74 Å and 6 Sc (2 at 3.13 and 4 at 3.17 Å)", "Sc2": "8 Ni (4 at 2.72 and 4 at 2.73 Å) and 6 Sc (1 at 3.13, 1 at 3.16 and 4 at 3.17 Å)", "Sc3": "4 Ru at 2.73 Å, 4 Ni at 2.76 Å and 6 Sc (1 at 3.13, 1 at 3.16 and 4 at 3.17 Å)", "Ni1": "8 Sc (4 at 2.73 and 4 at 2.74 Å) and 6 Ni (1 at 3.10, 1 at 3.16 and 4 at 3.17 Å)", "Ni2": "8 Sc (4 at 2.72 and 4 at 2.76 Å), 5 Ni (1 at 3.10 and 4 at 3.17 Å) and 1 Ru at 3.18 Å", "Ru": "8 Sc at 2.73 Å, 4 Ru at 3.17 Å and 2 Ni at 3.18 Å"}, "lowest_mixture_of_other_formulas": [{"formula": "ScNi", "space_group": "Pm-3m", "share_of_atoms": 0.6, "formation_energy_eV_per_atom": -0.466, "structure_is_from": "the Materials Project"}, {"formula": "Sc2NiRu", "space_group": "P4/mmm", "share_of_atoms": 0.4, "formation_energy_eV_per_atom": -0.584, "structure_is_from": "OQMD"}], "energy_above_that_mixture_meV_per_atom": 5}, "notes_on_the_results": {"notes": ["The relaxed crystal is itself among the listed phases, one from Alexandria.", "No lower state came from starting with parallel or opposed spins."]}, "run_times": {"relaxation_and_ground_state": ["The learned potential PET-OMat, first guess at the structure, which DFT may not use (10 atoms): 7 s on 4 vCPUs (Intel Xeon).", "r²SCAN single point, 9 runs (10 atoms): from 10 s (256 k-points, light settings) to 29 s (256 k-points, spin-polarised, light settings) on 4 vCPUs (AMD EPYC), summing to 3.0 min.", "r²SCAN single point, 2 runs (20 atoms, 128 k-points, spin-polarised, light settings): 9 to 17 s each on 16 vCPUs (AMD EPYC).", "r²SCAN relaxation, 2 runs (10 atoms, 4 steps): 12 s (288 k-points) and 13 s (576 k-points) on 16 vCPUs (AMD EPYC).", "r²SCAN single point with band energies (10 atoms, 324 k-points, bands at 162 k-points): 22 s on 16 vCPUs (Intel Xeon).", "Together these used 32 vCPU-minutes."]}}